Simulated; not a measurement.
{"formula": "Ba4Zn", "space_group": "Pm-3m", "property": "relaxed structure and formation energy", "method": {"name": "r²SCAN", "program": "dft", "known_error": "On alloys and other crystals with few anions or none in our tests, it missed measured formation enthalpies by 0.05 eV per atom and volumes by 1.5% on average. Its competing phases and elements may have used any of our builds. Put on one zero, their energies agreed within 0.13 meV per atom in nine of ten, but about one magnetic run in fifty ended in another state."}, "notes": ["A learned potential took the relaxation's first steps, and DFT finished it. No distortion of lower symmetry was looked for, except any that an order of spins or orbitals brings, so the crystal may be unstable against one.", "The hull is built from a list of measured and predicted phases of these elements, in the same method. Most of those were relaxed by a learned potential and then loosely by DFT, which in a few left the potential's cell as it was.", "The states at the Fermi level are averaged over about 0.1 eV.", "A label such as Ba1 counts that element's sites, in the structure's order.", "The formation energy is relative to bcc Ba and hcp Zn.", "r²SCAN can give a metal moments that are too large, or that the real one lacks, and can choose the wrong order."], "structure": {"cell": {"a": 6.675}, "sites": [["Ba", "1a", 0, 0, 0], ["Ba", "3c", 0, 0.5, 0.5], ["Zn", "1b", 0.5, 0.5, 0.5]], "relaxed_in": "r²SCAN", "before_relaxation": {"source": "a calculated one from the Alexandria database", "space_group": "Pm-3m", "cell": {"a": 6.637}, "sites": [["Ba", "1a", 0, 0, 0], ["Ba", "3c", 0, 0.5, 0.5], ["Zn", "1b", 0.5, 0.5, 0.5]]}}, "values": {"formation_energy_eV_per_atom": -0.017, "energy_above_hull_meV_per_atom": 72, "cohesive_energy_eV_per_atom": 1.94, "band_gap_eV": 0.0, "states_at_fermi_level_per_eV_per_atom": 1.1, "unenhanced_sommerfeld_coefficient_mJ_per_K2_per_mol_of_atoms": 2.6, "density_g_per_cm3": 3.43, "volume_Å3_per_atom": 59.47, "magnetic_order": "ferromagnetic", "kind_of_order_is_decided_in_this_method": true, "net_moment_μB_per_formula_unit": 0.5, "dimensions_of_bonding": 3, "is_polar": false, "nearest_neighbours_Å": {"Ba–Zn": 3.34, "Ba–Ba": 4.72}, "neighbours": {"Ba1": "12 Ba at 4.72 Å [cuboctahedron]", "Ba2": "2 Zn at 3.34 Å (180° apart) and 12 Ba at 4.72 Å", "Zn": "6 Ba at 3.34 Å [octahedron]"}, "lowest_mixture_of_other_formulas": [{"formula": "Ba2Zn", "space_group": "I4/mmm", "share_of_atoms": 0.6, "formation_energy_eV_per_atom": -0.149, "structure_is_from": "the Materials Project"}, {"formula": "Ba", "share_of_atoms": 0.4}], "energy_above_that_mixture_meV_per_atom": 72}, "notes_on_the_results": {"notes": ["Another structure of this formula, one from Alexandria in space group I4/mmm, lies 70 meV per atom below the crystal. That structure has a formation energy of −0.087 eV per atom and 52.8 Å³ per atom, and is listed with 5 atoms in its primitive cell. On its own mesh of k-points, that structure's gap is zero in r²SCAN."]}, "run_times": {"relaxation_and_ground_state": ["The learned potential PET-MAD, first guess at the structure, which DFT may not use (5 atoms): 12 s on 4 vCPUs (AMD EPYC).", "r²SCAN single point, 7 runs: from 11 s (5 atoms, 32 k-points, spin-polarised) to 98 s (10 atoms, 64 k-points, spin-polarised, light settings) on 4 vCPUs (Intel Xeon), summing to 5.2 min.", "r²SCAN single point (20 atoms, 32 k-points, spin-polarised, light settings): 38 s on 16 vCPUs (Intel Xeon).", "r²SCAN relaxation (5 atoms, 128 k-points, spin-polarised, 4 steps): 34 s on 4 vCPUs (Intel Xeon).", "r²SCAN relaxation, 3 runs (spin-polarised): from 35 s (5 atoms, 500 k-points, 4 steps) to 5.2 min (20 atoms, 72 k-points, 6 steps) on 16 vCPUs (Intel Xeon), summing to 7.0 min.", "r²SCAN single point with band energies (5 atoms, 500 k-points, bands at 48 k-points, spin-polarised): 23 s on 16 vCPUs (Intel Xeon).", "Together these used 2.5 vCPU-hours."]}}